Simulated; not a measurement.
{"formula": "Ti4ZnInO2", "space_group": "P-6m2", "property": "orbital make-up of the electronic states", "method": {"name": "r²SCAN, with Löwdin's projections of the states", "program": "our DFT code", "known_error": "In our tests on 61 crystals, our DFT code and VASP agreed within 0.05 eV on a centre and 1 point on a share nine times in ten, but another choice of orbitals often changes a share by 10 to 60% of itself, and typically moves a centre by 0.1 eV, or by 0.3 for an early metal's d and 0.7 for a metal's p."}, "notes": ["Our DFT code projects the states on free atoms' orbitals, made orthogonal by Löwdin's method, and our own script averages over energy, so counts and shares are approximate.", "A shell's centre is the mean energy of the middle 80% of its filled states, over all its element's atoms, and its marks are the means around their 10% and 90% points. Its count includes its share of the bonds, so a formally empty shell has one too.", "What a shell has below the lowest energy that is counted, as in the 2s bands of N, O and F, is left out, so its count can be short.", "In our tests against measurement (in arXiv:1505.05245 and arXiv:2007.11150), r²SCAN put the d states of Zn and Cd 1.6 to 3.2 eV too high.", "Energies are from the Fermi level, and states are counted down to −12 eV, or −17 for Zn 3d and In 5s. A shell may have gaps between its marks, so its centre is a mean and needn't be a level. Weight in a distant band can pull a mark far out, and the centre too.", "Densities of states are of both spins, and are converged to about 5%, except beside narrow peaks and in dips. Those at the Fermi level are averaged over about 0.1 eV, so beside a steep edge they take in its tail.", "The rest of the states lies in shells that aren't named, such as most elements' outer s, or in no orbital, as between the atoms. Most metals' empty p shells aren't projected on, so their neighbours' counts and shares take in part of that weight.", "These states are calculated without spin–orbit coupling, which would split In 5p."], "values": {"filled_shells": {"Ti 3d": {"electrons_per_atom": 2.9, "centre_eV": -2.18, "lower_mark_eV": -7.8, "upper_mark_eV": -0.3}, "Zn 3d": {"electrons_per_atom": 9.9, "centre_eV": -7.12, "lower_mark_eV": -7.4, "upper_mark_eV": -6.9}, "In 5s": {"electrons_per_atom": 1.1, "centre_eV": -6.25, "lower_mark_eV": -9.7, "upper_mark_eV": -2.4}, "In 5p": {"electrons_per_atom": 2.3, "centre_eV": -3.66, "lower_mark_eV": -7.9, "upper_mark_eV": -1.4}, "O 2p": {"electrons_per_atom": 4.9, "centre_eV": -8.06, "lower_mark_eV": -8.9, "upper_mark_eV": -7.1}}, "states_at_the_fermi_level_per_eV_per_atom": 0.64, "mean_states_per_eV_per_atom_in_ranges_from_the_fermi_level": {"−1.5 to 0 eV": 0.53, "−0.3 to 0 eV": 0.51, "0 to 0.3 eV": 0.9, "0 to 1.5 eV": 0.96}, "shares_at_the_fermi_level_percent": {"Ti 3d": 86, "O 2p": 4, "In 5p": 3, "Zn 3d": 1, "the rest": 6}, "states_at_the_fermi_level_per_eV_per_atom_of_its_element": {"Ti 3d": 1.1, "Zn 3d": 0.035, "In 5s": 0.014, "In 5p": 0.14, "O 2p": 0.11}}, "structure": {"cell": {"a": 3.016, "c": 13.775}, "sites": [["Ti", "2g", 0, 0, 0.3278], ["Ti", "2h", "1/3", "2/3", 0.1556], ["Zn", "1a", 0, 0, 0], ["In", "1d", "1/3", "2/3", 0.5], ["O", "2i", "2/3", "1/3", 0.2396]], "relaxed_in": "r²SCAN", "starting_structure": "a calculated one from the Open Quantum Materials Database"}, "ground_state": {"method": "r²SCAN", "program": "our DFT code", "energy_above_hull_meV_per_atom": 133, "magnetic_order": "none"}, "notes_on_the_results": {"notes": ["Within 1.5 eV of the Fermi level the density of states, per eV and atom and averaged over about 0.1 eV, is highest (1.20) at +1.45 eV. Within 1.5 eV of the Fermi level it is lowest (0.36) at −0.45 eV."]}, "run_times": {"this_property": ["Our DFT code, r²SCAN single point with density of states (8 atoms, 588 k-points, 3,125-point k-mesh for the density of states): 1.7 min on 4 vCPUs (Intel Xeon)."]}}